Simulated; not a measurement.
{"material": "amorphous Si₀.₇Ti₀.₃O₁.₂₂N₀.₅₂ on GaN", "family": "amorphous insulators on GaN and silicon carbide", "design": {"channel": "GaN", "host": "Si", "guest": "Ti", "share": 0.3, "nitrogen": 0.3}, "what": "one cell of amorphous Si₀.₇Ti₀.₃O₁.₂₂N₀.₅₂", "formula": "Ti13N22O53Si30", "method": "Quenched from the melt with the learned potential PET-MAD, which also gave the vibrations, and relaxed with its cell in r²SCAN (our DFT code). The gap with vibrations is from one snapshot, so its difference from the gap at rest is noisy. A gap is at Γ. It passes over one filled level for every 20 anions, and up to as many empty ones that are spread over fewer than ten atoms. The optical permittivity is from r²SCAN in VASP.", "check_against_measurements": {"summary": "Barriers for holes were compared with 18 photoemission values from three groups, mostly of simple oxides on GaN. A change of insulator within one group's values was 0.63 eV off, against 1.03 eV for predicting no change, but among the metal oxides alone it was hardly better than predicting no change. Barriers for electrons failed the same check (1.6 eV off, no better than no change), and oxynitrides, the interface's own dipole and the other properties are unchecked.", "properties": {"barrier for holes": {"bar": "missed, with an error in a change of 0.63 eV, where 0.5 was allowed and predicting no change gives 1.03", "least_change_taken_as_resolved": "0.65 eV"}}, "failed": {"barrier for electrons": "an error in a change of 1.63 eV, against a bar of 0.50 and 1.60 for predicting no change"}}, "known_limit": "Against 12 measured cases on GaN and SiC, ten of this method's conduction edges were within about 0.8 eV, as often high as low. MgO's was about 3 eV too low, and that of an oxide of Al and Ti 1.5 eV too high. So a change in the barrier for electrons between insulators was no better than predicting none.", "caveats": ["By our own rule, a cell is partly crystallised if its cations' strongest Bragg peak is over half a perfect crystal's. Glassy ones have 0.15 to 0.4 of it, and some lie between.", "The hybrid's gaps of these glasses can miss those of real films by about 2 eV either way. Silica's is 9.9 eV against a measured 8.9 (Afanas'ev and Stesmans, 2000), and MgO's barriers on GaN are 2.3 eV for holes and 0.1 for electrons, against a measured 1.2 and 2.8 (Supardan and colleagues, 2019)."], "quench_ps": 13.8, "partly_crystallised": false, "density_g_cm3": 2.541, "optical_permittivity_zz": 3.271, "gap_ev": {"r2scan": 2.503, "hse06": 3.565, "dielectric_dependent_pbe0": 4.819, "dielectric_dependent_pbe0_with_vibrations": 4.682}, "cations": {"Si": {"anions_around": 4.0, "median_bond_angstrom": 1.64}, "Ti": {"anions_around": 4.769, "median_bond_angstrom": 1.905}}, "largest_force_left_ev_angstrom": 0.034, "structure_from_learned_potential": {"lattice_angstrom": [[11.949, 0.0, 0.0], [0.0, 11.949, 0.0], [0.0, 0.0, 11.949]], "sites_fractional": [["O", 0.7224, 0.299, 0.9391], ["Si", 0.4147, 0.2323, 0.0943], ["Ti", 0.1432, 0.8305, 0.7175], ["Si", 0.9432, 0.5365, 0.9002], ["Ti", 0.6788, 0.9037, 0.5158], ["O", 0.5952, 0.5049, 0.0911], ["O", 0.3794, 0.1557, 0.9868], ["O", 0.4213, 0.0211, 0.8189], ["O", 0.8254, 0.6022, 0.9273], ["Si", 0.051, 0.8797, 0.4635], ["N", 0.6213, 0.7883, 0.7092], ["Si", 0.0393, 0.312, 0.3254], ["O", 0.5176, 0.3077, 0.042], ["N", 0.7455, 0.2889, 0.7007], ["Ti", 0.83, 0.2864, 0.8338], ["Si", 0.3646, 0.8994, 0.8039], ["O", 0.8891, 0.9878, 0.2061], ["Si", 0.2457, 0.3524, 0.4565], ["N", 0.5446, 0.2104, 0.8354], ["Ti", 0.4334, 0.6886, 0.3203], ["N", 0.3749, 0.8504, 0.6694], ["N", 0.3258, 0.2339, 0.4262], ["N", 0.1402, 0.4321, 0.7708], ["O", 0.1544, 0.4702, 0.1604], ["O", 0.9601, 0.779, 0.4793], ["N", 0.5242, 0.9026, 0.5237], ["Ti", 0.7314, 0.1012, 0.6951], ["O", 0.3213, 0.4604, 0.488], ["Ti", 0.6587, 0.556, 0.2175], ["N", 0.1955, 0.2889, 0.5787], ["N", 0.4739, 0.6015, 0.6903], ["O", 0.2322, 0.8964, 0.8261], ["Si", 0.1005, 0.3723, 0.6436], ["O", 0.1415, 0.385, 0.3784], ["O", 0.0167, 0.2053, 0.4078], ["O", 0.7142, 0.4488, 0.3129], ["N", 0.8842, 0.1306, 0.7936], ["O", 0.0363, 0.1016, 0.6156], ["Si", 0.3908, 0.9444, 0.5591], ["Ti", 0.5498, 0.26, 0.6774], ["O", 0.4374, 0.8215, 0.8874], ["O", 0.5577, 0.0472, 0.0065], ["Ti", 0.3313, 0.1667, 0.2798], ["Si", 0.5756, 0.5015, 0.7293], ["Si", 0.8942, 0.6607, 0.2357], ["O", 0.9719, 0.5839, 0.7759], ["Si", 0.7072, 0.8942, 0.7527], ["Si", 0.1048, 0.587, 0.1096], ["Ti", 0.4913, 0.7514, 0.6215], ["O", 0.5783, 0.6721, 0.2786], ["O", 0.0802, 0.2698, 0.205], ["O", 0.7464, 0.9702, 0.3932], ["O", 0.3363, 0.0663, 0.5902], ["Si", 0.8325, 0.4612, 0.381], ["O", 0.4371, 0.7373, 0.0844], ["N", 0.7928, 0.8203, 0.8431], ["Si", 0.3507, 0.629, 0.0968], ["Si", 0.9679, 0.1169, 0.497], ["O", 0.4022, 0.2546, 0.6507], ["O", 0.3125, 0.9075, 0.4585], ["N", 0.9891, 0.9734, 0.976], ["N", 0.6001, 0.662, 0.9322], ["Si", 0.5858, 0.3135, 0.9229], ["Si", 0.2615, 0.9019, 0.3354], ["O", 0.9396, 0.3959, 0.8884], ["Si", 0.1737, 0.3382, 0.1258], ["Si", 0.9995, 0.1789, 0.7207], ["N", 0.7797, 0.6317, 0.1519], ["N", 0.5583, 0.4434, 0.8643], ["N", 0.7695, 0.9584, 0.6371], ["O", 0.4574, 0.6565, 0.4762], ["O", 0.836, 0.7954, 0.2981], ["O", 0.2214, 0.6556, 0.0756], ["Ti", 0.707, 0.6876, 0.8], ["O", 0.2712, 0.0233, 0.2762], ["Si", 0.3128, 0.1979, 0.5677], ["Si", 0.4779, 0.1051, 0.9072], ["N", 0.0204, 0.6549, 0.1941], ["O", 0.3738, 0.5859, 0.2258], ["O", 0.7775, 0.0126, 0.0153], ["O", 0.819, 0.4064, 0.5058], ["O", 0.7334, 0.7582, 0.4946], ["Si", 0.0925, 0.5596, 0.7161], ["O", 0.4034, 0.5472, 0.0], ["Si", 0.7849, 0.9296, 0.2725], ["Si", 0.5366, 0.5355, 0.9715], ["O", 0.1305, 0.8666, 0.3537], ["Si", 0.8927, 0.9562, 0.0725], ["N", 0.8614, 0.6026, 0.37], ["Si", 0.1091, 0.3392, 0.8732], ["O", 0.6256, 0.8436, 0.0228], ["O", 0.6653, 0.0123, 0.8081], ["N", 0.9684, 0.3087, 0.6586], ["O", 0.1591, 0.6759, 0.7158], ["Si", 0.8457, 0.7305, 0.4282], ["O", 0.1274, 0.8789, 0.5742], ["O", 0.08, 0.4997, 0.5906], ["Si", 0.8403, 0.3047, 0.5923], ["O", 0.8563, 0.8212, 0.0748], ["O", 0.0969, 0.2176, 0.806], ["O", 0.9753, 0.9931, 0.4457], ["N", 0.1609, 0.3235, 0.9922], ["Ti", 0.4461, 0.5158, 0.5589], ["O", 0.6082, 0.1395, 0.6069], ["N", 0.5543, 0.4147, 0.6167], ["Si", 0.6553, 0.974, 0.0601], ["O", 0.3406, 0.8039, 0.2819], ["O", 0.8445, 0.1741, 0.5349], ["Si", 0.5167, 0.7699, 0.9802], ["O", 0.6742, 0.9498, 0.1937], ["O", 0.0407, 0.5631, 0.9879], ["O", 0.0117, 0.8797, 0.7641], ["Ti", 0.914, 0.9579, 0.8511], ["O", 0.4625, 0.1576, 0.2017], ["O", 0.9282, 0.3888, 0.3184], ["Ti", 0.7652, 0.7167, 0.0212], ["O", 0.7022, 0.5544, 0.7261], ["N", 0.3007, 0.281, 0.1684]]}, "structure_after_r2scan": {"lattice_angstrom": [[11.761, 0.388, 0.038], [0.388, 11.837, 0.427], [0.038, 0.427, 12.332]], "sites_fractional": [["O", 0.7226, 0.281, 0.9298], ["Si", 0.4188, 0.2253, 0.0929], ["Ti", 0.1389, 0.8229, 0.721], ["Si", 0.9397, 0.5269, 0.9057], ["Ti", 0.6881, 0.9133, 0.5017], ["O", 0.6022, 0.49, 0.0933], ["O", 0.3726, 0.1618, 0.99], ["O", 0.3991, 0.0415, 0.8154], ["O", 0.8143, 0.5849, 0.9335], ["Si", 0.0532, 0.8759, 0.4653], ["N", 0.6256, 0.7862, 0.7121], ["Si", 0.0482, 0.3193, 0.3377], ["O", 0.5252, 0.293, 0.0395], ["N", 0.7481, 0.291, 0.7021], ["Ti", 0.8328, 0.276, 0.8292], ["Si", 0.3628, 0.9144, 0.7954], ["O", 0.8873, 0.9766, 0.1881], ["Si", 0.2436, 0.3803, 0.4562], ["N", 0.5328, 0.218, 0.8327], ["Ti", 0.428, 0.6895, 0.319], ["N", 0.3906, 0.8689, 0.6694], ["N", 0.3291, 0.2636, 0.4184], ["N", 0.1406, 0.4188, 0.7805], ["O", 0.1537, 0.4676, 0.1535], ["O", 0.9595, 0.7812, 0.4625], ["N", 0.5327, 0.9147, 0.5164], ["Ti", 0.7493, 0.0962, 0.6786], ["O", 0.3129, 0.4874, 0.4874], ["Ti", 0.6517, 0.5479, 0.2153], ["N", 0.2019, 0.3053, 0.577], ["N", 0.4653, 0.6142, 0.6894], ["O", 0.2288, 0.8984, 0.8107], ["Si", 0.1043, 0.3757, 0.6531], ["O", 0.1312, 0.4103, 0.3832], ["O", 0.0384, 0.2128, 0.4281], ["O", 0.7086, 0.4518, 0.3266], ["N", 0.8919, 0.119, 0.7881], ["O", 0.0605, 0.0987, 0.6277], ["Si", 0.3937, 0.9512, 0.5491], ["Ti", 0.5512, 0.2625, 0.6772], ["O", 0.4434, 0.8386, 0.8819], ["O", 0.5495, 0.0388, 0.9888], ["Ti", 0.3354, 0.1822, 0.2839], ["Si", 0.566, 0.5064, 0.7373], ["Si", 0.8872, 0.6578, 0.2343], ["O", 0.9662, 0.5831, 0.7847], ["Si", 0.7138, 0.8875, 0.7434], ["Si", 0.0976, 0.5885, 0.1033], ["Ti", 0.5043, 0.7618, 0.6218], ["O", 0.5697, 0.6707, 0.2664], ["O", 0.1013, 0.2686, 0.2301], ["O", 0.7504, 0.9765, 0.3738], ["O", 0.3247, 0.0728, 0.5597], ["Si", 0.8314, 0.4615, 0.3846], ["O", 0.422, 0.7436, 0.0744], ["N", 0.7932, 0.8074, 0.8426], ["Si", 0.343, 0.6338, 0.0977], ["Si", 0.9886, 0.1201, 0.513], ["O", 0.4114, 0.2386, 0.6367], ["O", 0.3193, 0.8915, 0.464], ["N", 0.9894, 0.9518, 0.9692], ["N", 0.5966, 0.6598, 0.9376], ["Si", 0.5833, 0.3079, 0.9191], ["Si", 0.266, 0.9121, 0.3441], ["O", 0.943, 0.3852, 0.8902], ["Si", 0.1709, 0.3349, 0.1274], ["Si", 0.0135, 0.1695, 0.7293], ["N", 0.7754, 0.6214, 0.1562], ["N", 0.5535, 0.4471, 0.8718], ["N", 0.7738, 0.9486, 0.6254], ["O", 0.4667, 0.6602, 0.4715], ["O", 0.8267, 0.7912, 0.2896], ["O", 0.2112, 0.6589, 0.068], ["Ti", 0.7096, 0.6768, 0.8086], ["O", 0.2713, 0.0428, 0.299], ["Si", 0.3165, 0.2094, 0.5524], ["Si", 0.4623, 0.1129, 0.9009], ["N", 0.0133, 0.6562, 0.1865], ["O", 0.3636, 0.596, 0.2277], ["O", 0.7733, 0.0006, 0.0022], ["O", 0.8254, 0.4107, 0.5105], ["O", 0.7354, 0.7609, 0.4896], ["Si", 0.0917, 0.5553, 0.7309], ["O", 0.4035, 0.5469, 0.0136], ["Si", 0.7802, 0.9303, 0.2585], ["Si", 0.5376, 0.5314, 0.9789], ["O", 0.1351, 0.8751, 0.3588], ["Si", 0.8914, 0.9382, 0.0635], ["N", 0.8649, 0.6, 0.3696], ["Si", 0.0979, 0.3257, 0.8844], ["O", 0.6218, 0.8342, 0.0276], ["O", 0.6829, 0.0107, 0.7945], ["N", 0.9758, 0.3065, 0.668], ["O", 0.162, 0.6661, 0.7373], ["Si", 0.847, 0.7284, 0.4208], ["O", 0.127, 0.8527, 0.5747], ["O", 0.078, 0.5102, 0.6073], ["Si", 0.8479, 0.3083, 0.6009], ["O", 0.8503, 0.8066, 0.0704], ["O", 0.0983, 0.2046, 0.8216], ["O", 0.9834, 0.0001, 0.4629], ["N", 0.1355, 0.3064, 0.0069], ["Ti", 0.436, 0.5329, 0.5647], ["O", 0.6247, 0.1509, 0.6018], ["N", 0.5426, 0.4221, 0.6325], ["Si", 0.6502, 0.9661, 0.05], ["O", 0.3464, 0.8211, 0.279], ["O", 0.8602, 0.1775, 0.5491], ["Si", 0.5114, 0.7722, 0.9785], ["O", 0.6675, 0.9522, 0.1816], ["O", 0.0329, 0.5596, 0.9892], ["O", 0.0027, 0.875, 0.7592], ["Ti", 0.9065, 0.9485, 0.8523], ["O", 0.4648, 0.1484, 0.2038], ["O", 0.9234, 0.383, 0.3202], ["Ti", 0.7592, 0.7063, 0.023], ["O", 0.695, 0.5518, 0.7323], ["N", 0.3082, 0.287, 0.1609]]}, "run_times": ["r²SCAN and HSE06 on the channel's crystal in our DFT code (4 atoms): 11 s on 16 vCPUs (Intel Xeon).", "melt, quench and vibrations of the glass with PET-MAD, 6 runs (118 atoms): 959 to 1,704 s each on 4 vCPUs (Intel Xeon).", "r²SCAN relaxation of the glass in our DFT code, 6 runs (118 atoms): 251 to 644 s each on 16 vCPUs (Intel Xeon).", "levels of the glass in our DFT code, once with HSE06 and twice with dielectric-dependent PBE0, 6 runs (118 atoms): 392 to 620 s each on 16 vCPUs (Intel Xeon).", "melt and quench of the insulator on the channel with PET-MAD, 10 runs (302 atoms): 765 to 1,683 s each on 16 vCPUs (AMD EPYC, Intel Xeon).", "r²SCAN relaxation of the stack in our DFT code, 10 runs (392 atoms): 387 to 962 s each on 16 vCPUs (Intel Xeon)."]}